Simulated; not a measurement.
{"material": "amorphous SiO₂/largely crystalline HfO₂ with an oxide layer of 50% Ta and 50% Tl", "family": "dipole layers between amorphous silica and largely crystalline hafnia", "design": {"dopant": "Tl", "codopant": "Ta", "share": 50}, "added_cations_1e14_per_cm2": {"Ta": 3.63, "Tl": 3.63}, "method": "Learned potentials made this structure. NEP89 quenched the two films, and PET-MAD relaxed them, and then, with every mass set to 25 u, melted the middle of the stack at 5000 K, held it at 3200 K for 4.5 ps, cooled it to 1400 K in 9 ps and then to 100 K, and relaxed it. r²SCAN at 500 eV (PAW, Γ point, dipole correction) then relaxed it for up to 12 steps, towards 0.12 eV/Å. Atoms tagged 0 stayed where the potentials put them, and those tagged 2 moved as one body. The undoped stacks' and crystalline oxides' values were calculated beforehand in the DFT code, with the same PAW files. A threshold shift is the vacuum step of a blank, which is the same stack with a layer of HfO₂, less this stack's.", "check_against_measurements": "This method missed its check: for six elements, differences between mean shifts were 0.32 V off, where 0.25 was allowed and predicting no change gives 0.44. That supports a large change's direction, and not its size. The other quantities are unchecked. No measured shift was compared for Tl.", "limits": "There is no silicon channel, gate metal or fixed charge, and the layer was put at the interface by hand. The potentials have no explicit long-range electrostatics. PET-MAD's energies favour large dipoles more than r²SCAN's do, so it probably exaggerates differences between layers. The slab's free faces can set its gap. The melt's height is fixed by an assumed volume for each oxide, which the added thickness mostly repeats.", "note": "This is one small glass. Its step scatters from glass to glass by 0.6 to 1.2 V, depending on the layer, so only the mean of many is a prediction. A state's shares are as the DFT code divides it among the atoms, and another division would give other shares.", "zero_of_the_shifts": "The blank only adds HfO₂ to HfO₂, which should shift nothing, yet its vacuum step lies 0.26 ± 0.05 V from that of the stack with no layer, for an unknown cause. So the zero of these shifts is unsure by about that much, and those from the blank were mostly more negative than the measured ones.", "threshold_shift_of_all_cells_V": {"mean": -0.627, "standard_error": 0.073, "cells": 128, "mean_from_the_stack_with_no_layer": -0.362}, "r2SCAN": {"vacuum_step_hafnia_less_silica_eV": -2.22, "slab_gap_eV": 3.272, "highest_filled_state_shares": {"O": 0.95, "Si": 0.05, "Hf": 0.0, "Tl": 0.0, "Ta": 0.0}, "lowest_empty_state_shares": {"O": 0.45, "Si": 0.0, "Hf": 0.52, "Tl": 0.0, "Ta": 0.03}, "threshold_shift_V": 0.366, "largest_force_left_eV_per_angstrom": 0.053, "dopants": {"Ta": {"effective_coordination_number": 4.76, "oxygen_bond_angstrom": 1.928, "share_of_its_oxygens_on_Si": 0.25, "share_of_its_oxygens_on_Hf": 0.6}, "Tl": {"effective_coordination_number": 5.15, "oxygen_bond_angstrom": 2.834, "share_of_its_oxygens_on_Si": 0.52, "share_of_its_oxygens_on_Hf": 0.48}}, "Si_O_Si_bridges": 44, "oxygens_on_one_Si": 9, "O_O_bonds": 0}, "structure_from_the_learned_potentials": {"cell_angstrom": [10.5, 10.5, 29.0], "elements": "O O O O O O O O O O Si O O Si O Si O Si Si Si O O Si O Si Si O O O O O O O O O Si Si Si Si O O O O Si Si Si Si O O O O O O Si O Si Si Si O Si Si O O O Si O O O O O O O Hf O O Hf O O O Hf Hf O Hf O Hf Hf Hf Hf O Hf O O Hf O O O Hf Hf Hf O O O O O O O O O O O O Hf Hf O Hf Hf O O O Hf O O Hf O O O O O Hf O O O O O O Hf O O Hf O O O O Hf O O Tl O O Tl O O O Ta O Ta Ta Tl Tl O O O O Ta", "tags": "00000010100110011001011100111000000101111111001101010010101110101011111111121122221111221121212211222221111222121122121111112121212212212211222211111111111111111111", "positions_angstrom": [[5.554, 1.892, 6.01], [6.562, 4.452, 5.502], [10.26, 9.547, 7.447], [0.335, 1.472, 8.566], [4.855, 10.169, 7.374], [3.696, 0.195, 5.034], [8.11, 5.896, 11.746], [0.95, 10.071, 5.12], [1.48, 9.039, 12.496], [6.982, 8.707, 7.475], [5.445, 3.518, 6.304], [6.391, 5.504, 18.519], [4.372, 0.895, 11.506], [2.313, 3.588, 5.938], [0.058, 5.784, 7.713], [3.582, 7.039, 9.385], [2.355, 5.599, 12.234], [0.138, 5.9, 6.098], [1.889, 1.726, 8.17], [6.82, 8.956, 17.017], [4.656, 7.613, 8.279], [2.038, 7.058, 8.853], [4.604, 7.976, 12.056], [7.796, 3.695, 9.59], [2.177, 0.62, 5.494], [10.296, 10.442, 8.776], [6.165, 4.111, 11.586], [1.814, 1.046, 11.72], [8.199, 2.697, 12.092], [8.821, 9.131, 5.417], [3.919, 3.954, 5.846], [5.776, 3.847, 7.894], [0.394, 7.495, 5.748], [2.238, 0.575, 7.102], [6.264, 9.827, 5.234], [5.811, 0.149, 11.037], [7.304, 8.705, 5.862], [3.103, 1.707, 10.985], [0.756, 6.067, 9.13], [10.353, 6.878, 12.652], [8.868, 10.418, 9.55], [6.412, 5.892, 9.708], [3.685, 7.963, 10.711], [2.655, 4.755, 10.874], [7.601, 5.665, 5.944], [6.919, 4.729, 8.698], [8.649, 9.996, 11.13], [7.319, 0.081, 11.75], [7.612, 5.646, 7.566], [3.78, 5.504, 9.94], [9.173, 5.46, 5.497], [9.922, 0.044, 11.988], [2.057, 3.175, 7.485], [10.387, 9.056, 5.904], [0.843, 9.808, 9.915], [5.102, 0.3, 5.89], [6.554, 5.658, 11.297], [5.566, 8.991, 8.24], [1.31, 4.757, 9.937], [0.944, 10.199, 11.514], [7.106, 2.932, 10.883], [7.103, 7.134, 5.407], [8.598, 8.386, 11.288], [1.957, 2.213, 5.071], [9.317, 6.956, 11.432], [1.336, 4.87, 5.588], [5.773, 9.639, 9.708], [5.626, 6.695, 12.091], [3.122, 3.29, 11.335], [10.088, 6.705, 10.033], [2.916, 1.586, 9.385], [6.302, 1.678, 10.33], [6.532, 3.855, 16.753], [0.861, 2.289, 16.624], [8.226, 10.264, 19.865], [1.324, 7.254, 22.434], [10.145, 7.64, 18.413], [8.588, 5.131, 19.72], [8.323, 5.888, 23.91], [10.074, 4.589, 23.539], [4.826, 2.005, 22.437], [4.826, 5.886, 23.906], [10.058, 9.176, 19.789], [8.294, 7.757, 20.312], [1.265, 1.425, 18.539], [6.552, 9.156, 20.19], [6.572, 9.838, 23.536], [6.576, 4.592, 23.537], [1.264, 5.023, 19.898], [6.738, 4.189, 20.123], [6.572, 8.365, 22.144], [1.447, 7.7, 20.262], [1.323, 2.003, 22.438], [5.214, 5.439, 16.294], [1.322, 8.694, 23.959], [8.322, 0.636, 23.913], [4.854, 6.724, 17.76], [8.31, 1.388, 18.497], [10.072, 9.84, 23.537], [3.075, 3.115, 22.152], [10.074, 3.115, 22.151], [8.321, 8.695, 23.956], [4.827, 3.445, 23.963], [4.9, 4.673, 20.502], [3.354, 5.525, 18.494], [1.283, 2.455, 20.353], [3.042, 7.978, 18.119], [4.82, 0.636, 23.909], [10.074, 8.365, 22.147], [3.074, 8.366, 22.147], [9.991, 2.882, 18.554], [8.323, 7.253, 22.432], [3.138, 4.026, 20.046], [8.358, 0.967, 14.453], [4.823, 7.254, 22.432], [3.075, 4.589, 23.539], [8.345, 2.547, 20.396], [1.324, 5.884, 23.907], [8.329, 2.555, 16.744], [8.296, 6.657, 18.26], [8.394, 5.108, 16.912], [8.115, 8.069, 16.579], [1.52, 6.536, 18.543], [6.584, 8.047, 18.454], [8.324, 3.446, 23.963], [3.656, 7.77, 13.346], [10.071, 5.836, 21.951], [3.034, 0.348, 18.15], [8.324, 2.003, 22.439], [4.513, 2.214, 20.278], [1.323, 3.443, 23.966], [3.066, 0.587, 21.952], [1.339, 10.18, 19.858], [3.074, 5.838, 21.952], [10.069, 0.587, 21.954], [3.163, 9.205, 19.69], [4.823, 8.694, 23.96], [6.571, 0.588, 21.952], [10.107, 3.944, 20.239], [4.781, 7.945, 20.358], [1.321, 0.635, 23.911], [6.575, 5.838, 21.949], [6.576, 3.116, 22.15], [3.072, 9.841, 23.537], [5.443, 8.416, 16.346], [10.043, 0.246, 18.249], [7.175, 6.62, 14.534], [6.535, 2.747, 18.664], [9.804, 3.625, 14.708], [2.913, 4.354, 15.368], [0.594, 5.149, 17.242], [2.98, 2.822, 18.399], [5.056, 2.348, 16.784], [1.739, 7.197, 13.152], [5.369, 9.358, 12.213], [4.525, 1.597, 18.447], [8.29, 2.674, 13.991], [4.266, 10.121, 14.537], [10.039, 9.862, 15.266], [6.82, 3.563, 14.753], [1.589, 6.898, 14.888], [5.083, 10.325, 19.38], [7.107, 10.499, 17.384], [10.057, 3.668, 16.632]]}, "structure_after_r2SCAN": {"cell_angstrom": [10.5, 10.5, 29.0], "elements": "O O O O O O O O O O Si O O Si O Si O Si Si Si O O Si O Si Si O O O O O O O O O Si Si Si Si O O O O Si Si Si Si O O O O O O Si O Si Si Si O Si Si O O O Si O O O O O O O Hf O O Hf O O O Hf Hf O Hf O Hf Hf Hf Hf O Hf O O Hf O O O Hf Hf Hf O O O O O O O O O O O O Hf Hf O Hf Hf O O O Hf O O Hf O O O O O Hf O O O O O O Hf O O Hf O O O O Hf O O Tl O O Tl O O O Ta O Ta Ta Tl Tl O O O O Ta", "tags": "00000010100110011001011100111000000101111111001101010010101110101011111111121122221111221121212211222221111222121122121111112121212212212211222211111111111111111111", "positions_angstrom": [[5.554, 1.892, 6.01], [6.562, 4.452, 5.502], [10.26, 9.547, 7.447], [0.335, 1.472, 8.566], [4.855, 10.169, 7.374], [3.696, 0.195, 5.034], [8.137, 5.873, 11.697], [0.95, 10.071, 5.12], [1.536, 9.074, 12.468], [6.982, 8.707, 7.475], [5.445, 3.518, 6.304], [6.442, 6.031, 18.187], [4.36, 0.911, 11.506], [2.313, 3.588, 5.938], [0.058, 5.784, 7.713], [3.59, 7.03, 9.379], [2.308, 5.626, 12.242], [0.138, 5.9, 6.098], [1.889, 1.726, 8.17], [6.863, 9.428, 16.637], [4.656, 7.613, 8.279], [2.053, 7.053, 8.838], [4.61, 7.958, 12.05], [7.809, 3.689, 9.562], [2.177, 0.62, 5.494], [10.296, 10.442, 8.776], [6.173, 4.094, 11.548], [1.788, 1.072, 11.712], [8.254, 2.694, 12.011], [8.821, 9.131, 5.417], [3.919, 3.954, 5.846], [5.776, 3.847, 7.894], [0.394, 7.495, 5.748], [2.238, 0.575, 7.102], [6.264, 9.827, 5.234], [5.805, 0.148, 11.032], [7.304, 8.705, 5.862], [3.089, 1.729, 10.983], [0.77, 6.07, 9.114], [10.331, 6.953, 12.646], [8.87, 10.424, 9.554], [6.404, 5.892, 9.703], [3.692, 7.953, 10.708], [2.631, 4.773, 10.888], [7.601, 5.665, 5.944], [6.919, 4.729, 8.698], [8.629, 9.984, 11.117], [7.308, 0.062, 11.766], [7.612, 5.646, 7.566], [3.774, 5.503, 9.965], [9.173, 5.46, 5.497], [9.918, -0.01, 11.982], [2.057, 3.175, 7.485], [10.387, 9.056, 5.904], [0.853, 9.805, 9.903], [5.102, 0.3, 5.89], [6.566, 5.642, 11.282], [5.566, 8.991, 8.24], [1.303, 4.759, 9.935], [0.943, 10.209, 11.488], [7.122, 2.922, 10.849], [7.103, 7.134, 5.407], [8.546, 8.369, 11.254], [1.957, 2.213, 5.071], [9.321, 6.965, 11.39], [1.336, 4.87, 5.588], [5.774, 9.631, 9.714], [5.648, 6.689, 12.085], [3.097, 3.307, 11.368], [10.123, 6.742, 10.02], [2.913, 1.6, 9.391], [6.306, 1.665, 10.328], [6.587, 4.282, 16.322], [0.977, 2.744, 16.279], [8.286, 10.733, 19.497], [1.388, 7.752, 22.038], [10.208, 8.101, 18.04], [8.655, 5.588, 19.327], [8.388, 6.387, 23.513], [10.138, 5.087, 23.142], [4.891, 2.503, 22.04], [4.891, 6.384, 23.51], [10.115, 9.645, 19.386], [8.345, 8.221, 19.916], [1.336, 1.872, 18.167], [6.607, 9.609, 19.78], [6.636, 10.336, 23.14], [6.641, 5.091, 23.14], [1.332, 5.507, 19.532], [6.776, 4.663, 19.716], [6.637, 8.864, 21.748], [1.544, 8.166, 19.855], [1.388, 2.502, 22.042], [5.293, 5.83, 15.921], [1.387, 9.192, 23.563], [8.386, 1.134, 23.517], [4.915, 7.163, 17.323], [8.363, 1.836, 18.131], [10.136, 10.338, 23.14], [3.139, 3.613, 21.756], [10.139, 3.614, 21.754], [8.385, 9.193, 23.56], [4.892, 3.944, 23.567], [4.951, 5.162, 20.126], [3.409, 5.978, 18.096], [1.347, 2.932, 19.961], [3.109, 8.438, 17.706], [4.885, 1.134, 23.512], [10.138, 8.863, 21.75], [3.138, 8.865, 21.75], [10.026, 3.295, 18.175], [8.388, 7.752, 22.035], [3.199, 4.518, 19.64], [8.534, 1.11, 14.383], [4.887, 7.752, 22.036], [3.14, 5.087, 23.142], [8.401, 3.014, 20.013], [1.389, 6.383, 23.511], [8.43, 2.953, 16.314], [8.355, 7.107, 17.877], [8.399, 5.534, 16.526], [8.209, 8.59, 16.244], [1.579, 6.994, 18.116], [6.629, 8.504, 18.055], [8.389, 3.944, 23.567], [3.649, 7.75, 13.331], [10.136, 6.335, 21.555], [3.091, 0.79, 17.791], [8.388, 2.501, 22.042], [4.643, 2.71, 19.888], [1.388, 3.941, 23.57], [3.131, 1.086, 21.556], [1.393, 10.644, 19.492], [3.138, 6.336, 21.556], [10.134, 1.085, 21.557], [3.204, 9.634, 19.294], [4.888, 9.192, 23.564], [6.636, 1.086, 21.556], [10.18, 4.415, 19.824], [4.842, 8.409, 19.977], [1.385, 1.133, 23.514], [6.64, 6.336, 21.553], [6.641, 3.614, 21.753], [3.137, 10.339, 23.141], [5.513, 8.847, 15.949], [10.099, 0.687, 17.869], [7.492, 7.133, 14.188], [6.625, 3.227, 18.239], [9.887, 3.954, 14.363], [3.187, 4.258, 14.978], [0.544, 5.578, 16.992], [3.056, 3.263, 18.028], [5.084, 2.775, 16.406], [1.722, 7.249, 13.162], [5.333, 9.366, 12.216], [4.597, 2.033, 18.082], [8.391, 2.815, 13.897], [3.947, 10.265, 14.252], [10.243, 10.056, 15.096], [6.849, 3.787, 14.414], [1.57, 7.087, 14.916], [5.128, 10.785, 19.023], [7.093, 10.966, 17.069], [10.131, 4.09, 16.268]]}, "run_times": ["melt and quench of 2 cells with the learned potential PET-MAD, 64 runs (164 atoms): 2,117 to 5,622 s each on 4 vCPUs (AMD EPYC, Intel Xeon).", "r²SCAN relaxation, 128 runs (164 atoms): 115 to 777 s each on 16 vCPUs (AMD EPYC, Intel Xeon).", "HSE06 single point, 4 runs (164 atoms): 643 to 810 s each on 16 vCPUs (AMD EPYC)."]}